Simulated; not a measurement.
{"series": "On bare Cr₂O₃(01-12), one Cr atom takes 1 of an anionic ligand", "what_changes": "the ligand", "about": "These values are gathered from the members' own records, and the series may have further members that aren't given here. A pair of members is compared in the methods that have both. The methods disagree on it if two put it in opposite orders, each by more than any stated margin, and it's otherwise too close to tell if one is within that margin. Signs are counted likewise. A percentage is null where the mean size is within the margin. Agreement between methods doesn't show that they're right.", "quantities": [{"quantity": "the energy to take up the last ligand from its acid, in eV", "methods_and_checks": ["A model of a step in thermal atomic layer etching. Materials and reagents are varied systematically, so this pair needn't be a known or workable etch. Each value is the energy of its equation's right side less the left, so a large positive one is a very unfavourable step. What isn't in square brackets is a gas. Each gas is the one written molecule, though some would condense or form dimers, as those of Al and Ga do strongly. Plane-wave PAW DFT, with no zero-point terms. Learned potentials proposed the structures, r²SCAN+rVV10 converged them, and any other method is a single point on those. RPBE has no dispersion term, so can put a state that dispersion binds, as it does a large adsorbed molecule, far too high. This sort missed our check against whether acetylacetone etches oxide powders continuously, a little or not at all, which tests only an order. Over 9 cases, the energy of an atom's whole removal from one flat face in r²SCAN+rVV10 put 7 of 20 like pairs (35%) in the measured order, where the mark was 75% and chance gives 50%. So these energies alone don't tell which oxides an acid etches. No other acid was tested. Split afterwards, 4 of 6 pairs of one valence were right, but only 3 of the other 14. The likely reason is that these energies lack the entropy of the gas that is used up, and so favour a metal that takes more ligands. With two or more ligands on the atom, one search alone can miss a far lower form. "], "members": [{"member": "CH₃COO", "note": "[surface] + CH₃COOH → [Cr with 1 CH₃COO, 1 H].", "r²SCAN+rVV10": -2.75, "HSE06-D3(BJ)": -2.64, "rev-vdW-DF2": -2.26, "RPBE": -1.27, "ωB97M-V": -2.86}, {"member": "HCOO", "note": "[surface] + HCOOH → [Cr with 1 HCOO, 1 H].", "r²SCAN+rVV10": -2.68, "HSE06-D3(BJ)": -2.57, "rev-vdW-DF2": -2.19, "RPBE": -1.35, "ωB97M-V": -2.78}, {"member": "SCH₃", "note": "[surface] + CH₃SH → [Cr with 1 SCH₃, 1 H].", "r²SCAN+rVV10": -1.6, "HSE06-D3(BJ)": -1.64, "rev-vdW-DF2": -1.3, "RPBE": -0.42, "ωB97M-V": -1.57}, {"member": "acac", "note": "[surface] + Hacac → [Cr with 1 acac, 1 H]. acac is acetylacetonate.", "r²SCAN+rVV10": -2.68, "HSE06-D3(BJ)": -2.58, "rev-vdW-DF2": -2.11, "RPBE": -0.68, "ωB97M-V": -2.88}, {"member": "hfac", "note": "[surface] + Hhfac → [Cr with 1 hfac, 1 H]. hfac is hexafluoroacetylacetonate.", "r²SCAN+rVV10": -3.17, "HSE06-D3(BJ)": -2.91, "rev-vdW-DF2": -2.45, "RPBE": -0.89, "ωB97M-V": -3.32}], "agreement": {"margin": 0.03, "all methods but RPBE": {"on_each_member's_sign": {"agree": 5, "disagree": 0}, "on_each_pair's_order": {"agree": 8, "disagree": 1, "too_close_to_tell": 1}}, "all methods": {"on_each_member's_sign": {"agree": 5, "disagree": 0}, "on_each_pair's_order": {"agree": 5, "disagree": 4, "too_close_to_tell": 1}}, "HSE06-D3(BJ) against r²SCAN+rVV10": {"on_each_member's_sign": {"agree": 5, "disagree": 0}, "on_each_pair's_order": {"agree": 9, "disagree": 0, "too_close_to_tell": 1}, "mean_difference": 0.108, "mean_absolute_difference_as_percent_of_the_mean_size": 4.8, "mean_absolute_difference_in_changes_between_members_as_percent_of_their_mean_size": 19.0}, "rev-vdW-DF2 against r²SCAN+rVV10": {"on_each_member's_sign": {"agree": 5, "disagree": 0}, "on_each_pair's_order": {"agree": 9, "disagree": 0, "too_close_to_tell": 1}, "mean_difference": 0.514, "mean_absolute_difference_as_percent_of_the_mean_size": 20.0, "mean_absolute_difference_in_changes_between_members_as_percent_of_their_mean_size": 28.7}, "ωB97M-V against r²SCAN+rVV10": {"on_each_member's_sign": {"agree": 5, "disagree": 0}, "on_each_pair's_order": {"agree": 8, "disagree": 0, "too_close_to_tell": 2}, "mean_difference": -0.106, "mean_absolute_difference_as_percent_of_the_mean_size": 4.6, "mean_absolute_difference_in_changes_between_members_as_percent_of_their_mean_size": 15.9}, "RPBE against r²SCAN+rVV10": {"on_each_member's_sign": {"agree": 5, "disagree": 0}, "on_each_pair's_order": {"agree": 6, "disagree": 3, "too_close_to_tell": 1}, "mean_difference": 1.65, "mean_absolute_difference_as_percent_of_the_mean_size": 64.2, "mean_absolute_difference_in_changes_between_members_as_percent_of_their_mean_size": 89.4}}}]}